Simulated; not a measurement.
{"material": "amorphous Al₁O₀.₃₃N₀.₇₈ on monolayer MoSe₂", "family": "amorphous insulators on monolayer channels", "design": {"channel": "MoSe2", "host": "Al", "guest": null, "share": 0.1, "nitrogen": 0.7}, "what": "one periodic stack of amorphous Al₁O₀.₃₃N₀.₇₈ and monolayer MoSe₂, with two interfaces", "formula": "Al78Mo12H8N62O28Se24", "method": "A stack is periodic, with one perfect trigonal prismatic sheet of 12 formula units between the two faces of a film of the insulator. The film was melted and quenched alone by the learned potential PET-MAD, with every mass set to 25 u, and four hydrogens on each face, which extra anions balance (two H₂O in an oxide). Restraints kept it within 21 Å, the anions apart, and each hydrogen on an anion near its face. That potential, with D3's dispersion, laid the sheet on the film and set the stack's height. Then r²SCAN+rVV10 relaxed its atoms for up to about eight steps at Γ, and r²SCAN at one other k-point lined up the sheet and the film's middle by the potentials at their atoms. The insulator's edges are medians over 6 cells of the glass alone, which PET-MAD quenched and r²SCAN relaxed. They are from PBE0 with 1/ε∞ of exact exchange, in one snapshot of PET-MAD's zero-point and 300 K vibrations. The sheet is cut from the 2H crystal, as r²SCAN+rVV10 relaxes that. Its edges are the free sheet's in HSE06, each moved as spin–orbit coupling moves r²SCAN's. The code is our DFT code, but for the crystal, the spin–orbit shifts and the glass's ε∞, which are VASP's.", "check_against_measurements": {"summary": "This method failed its check, against 20 barriers for holes by photoemission on MoS₂ and WS₂ of one or more layers. A change of insulator was 1.31 eV off (root mean square), where 0.5 was allowed and predicting no change gives 1.28. The values were 1.0 eV off, and the worst, one each of TiO₂ and ZnO, 2.5 eV. Three changes of channel on silica were 0.95 eV off, against 0.57. Six conduction edges by internal photoemission were from 0.4 eV too low to 1.4 eV too high. These figures are from before hydrogen was tethered to the anions in the melt. The channel's gap, which the barrier for electrons subtracts, is unchecked, as are the density, the permittivity and the bonds.", "properties": {}}, "caveats": ["The barriers rest on the dipoles of the film's faces, which the potential and the assumed amount of hydrogen set, and the standard errors leave that out. The potential feels no long-range field, and nothing keeps a film unpolarised. So a stack's barriers are for the film's middle, between faces whose own can differ by 2 eV. An insulator that is grown on a sheet may meet it quite differently, and its screening of the sheet's gap isn't included.", "A stack has a gap if r²SCAN gives it over 0.3 eV at its one k-point. The others are averaged in, and the mean is unsound if they are the majority.", "By our own rule, a cell is partly crystallised if its cations' strongest Bragg peak is over half a perfect crystal's. Glassy ones have 0.15 to 0.4 of it, and some lie between.", "The hybrid's gaps of these glasses can miss those of real films by about 2 eV either way. Silica's is 9.9 eV against a measured 8.9 (Afanas'ev and Stesmans, 2000).", "The quick quench leaves defects in some films, such as molecules of water, or silicon with under four anions."], "this_stack": {"electron_barrier_ev": 1.534, "hole_barrier_ev": 1.035, "r2scan_gap_at_one_k_point_ev": 1.351}, "mean_of_all_stacks": {"electron_barrier_ev": 1.327, "hole_barrier_ev": 1.237, "percent_with_a_gap": 93.75}, "partly_crystallised": false, "strongest_bragg_peak_of_the_cations": 0.264, "closest_pair_across_without_hydrogen": {"atoms": "Se–O", "angstrom": 3.11}, "hydrogens_on_no_anion": 0, "oxygens_with_two_or_more_hydrogens": 0, "quench_ps": 14.1, "structure_from_learned_potential": {"lattice_angstrom": [[11.46, 0.0, 0.0], [-5.73, 9.924, 0.0], [0.0, 0.0, 26.243]], "sites_fractional": [["Mo", 0.1575, 0.6543, 0.0588], ["Se", 0.8247, 0.3213, 0.9977], ["Se", 0.8251, 0.3202, 0.1231], ["Mo", 0.3256, 0.9864, 0.0602], ["Se", 0.9902, 0.6537, 0.9961], ["Se", 0.9921, 0.6546, 0.1224], ["Mo", 0.1606, 0.1531, 0.0607], ["Se", 0.825, 0.8197, 0.9964], ["Se", 0.8255, 0.82, 0.1231], ["Mo", 0.3247, 0.4861, 0.0596], ["Se", 0.9953, 0.1531, 0.998], ["Se", 0.9927, 0.1536, 0.1235], ["Mo", 0.4898, 0.8185, 0.059], ["Se", 0.1572, 0.4853, 0.9962], ["Se", 0.1588, 0.4893, 0.1218], ["Mo", 0.4936, 0.3204, 0.0606], ["Se", 0.1603, 0.9877, 0.997], ["Se", 0.1584, 0.9852, 0.1233], ["Mo", 0.6589, 0.6534, 0.0602], ["Se", 0.327, 0.3189, 0.9973], ["Se", 0.3275, 0.3226, 0.1229], ["Mo", 0.8274, 0.9862, 0.0596], ["Se", 0.4911, 0.6521, 0.9972], ["Se", 0.4902, 0.6527, 0.1225], ["Mo", 0.6583, 0.1537, 0.0596], ["Se", 0.3248, 0.8211, 0.9958], ["Se", 0.3238, 0.8174, 0.1225], ["Mo", 0.8251, 0.4881, 0.0603], ["Se", 0.4917, 0.1536, 0.997], ["Se", 0.4925, 0.1527, 0.1235], ["Mo", 0.992, 0.8205, 0.0595], ["Se", 0.6584, 0.4867, 0.9969], ["Se", 0.6598, 0.4884, 0.1237], ["Mo", 0.9918, 0.3198, 0.0603], ["Se", 0.6597, 0.9872, 0.9963], ["Se", 0.658, 0.9838, 0.1203], ["Al", 0.7862, 0.9853, 0.4565], ["Al", 0.5911, 0.8366, 0.3573], ["O", 0.7346, 0.9339, 0.6342], ["O", 0.586, 0.1545, 0.3055], ["O", 0.1847, 0.3286, 0.465], ["Al", 0.6301, 0.081, 0.4187], ["N", 0.4593, 0.9875, 0.453], ["N", 0.7227, 0.9919, 0.3906], ["O", 0.6211, 0.7754, 0.2244], ["Al", 0.47, 0.0512, 0.6262], ["Al", 0.1778, 0.1759, 0.4851], ["Al", 0.7044, 0.7939, 0.8554], ["Al", 0.7679, 0.0662, 0.676], ["O", 0.8415, 0.6636, 0.2822], ["Al", 0.1938, 0.1939, 0.8493], ["O", 0.1054, 0.2859, 0.6395], ["N", 0.9773, 0.3838, 0.4412], ["Al", 0.3883, 0.6585, 0.528], ["Al", 0.8315, 0.733, 0.4393], ["N", 0.4091, 0.4186, 0.4065], ["N", 0.5099, 0.493, 0.2504], ["N", 0.0519, 0.0402, 0.8793], ["O", 0.3795, 0.6792, 0.7317], ["N", 0.9564, 0.8187, 0.3825], ["N", 0.693, 0.5562, 0.4241], ["Al", 0.0623, 0.1908, 0.583], ["N", 0.8318, 0.6939, 0.6532], ["O", 0.684, 0.3154, 0.8756], ["Al", 0.5508, 0.2745, 0.8335], ["O", 0.6873, 0.0633, 0.2316], ["Al", 0.3296, 0.4853, 0.4512], ["O", 0.8003, 0.4785, 0.6096], ["N", 0.7607, 0.9632, 0.8342], ["N", 0.9909, 0.2881, 0.5463], ["N", 0.5308, 0.831, 0.5349], ["N", 0.1666, 0.8827, 0.8294], ["O", 0.5754, 0.6782, 0.3365], ["N", 0.413, 0.396, 0.7018], ["N", 0.6965, 0.2679, 0.3963], ["Al", 0.5318, 0.0103, 0.2676], ["Al", 0.0292, 0.0412, 0.7344], ["Al", 0.1134, 0.7869, 0.5005], ["Al", 0.9193, 0.8399, 0.3097], ["Al", 0.8458, 0.73, 0.7214], ["N", 0.6391, 0.7028, 0.595], ["N", 0.8475, 0.9512, 0.2969], ["N", 0.3452, 0.2067, 0.8171], ["Al", 0.8527, 0.5225, 0.5415], ["Al", 0.0, 0.4135, 0.3712], ["N", 0.3126, 0.0754, 0.6351], ["N", 0.9821, 0.0703, 0.4694], ["N", 0.03, 0.8789, 0.7311], ["O", 0.7442, 0.594, 0.5381], ["N", 0.6109, 0.4166, 0.3351], ["N", 0.3387, 0.655, 0.2738], ["O", 0.252, 0.3628, 0.8791], ["O", 0.0988, 0.6344, 0.7636], ["N", 0.8223, 0.2233, 0.6375], ["O", 0.4238, 0.7742, 0.3824], ["Al", 0.7278, 0.9395, 0.7659], ["Al", 0.5032, 0.2327, 0.3357], ["Al", 0.4041, 0.3542, 0.5485], ["Al", 0.9276, 0.089, 0.8577], ["N", 0.8864, 0.0753, 0.7287], ["Al", 0.7977, 0.2233, 0.5626], ["Al", 0.1066, 0.5686, 0.4622], ["N", 0.1566, 0.7412, 0.4358], ["N", 0.4372, 0.8668, 0.6393], ["N", 0.308, 0.9217, 0.7358], ["O", 0.3959, 0.4937, 0.788], ["Al", 0.286, 0.6679, 0.3411], ["Al", 0.7965, 0.2986, 0.4608], ["N", 0.0683, 0.1249, 0.36], ["O", 0.0348, 0.5, 0.6215], ["Al", 0.2078, 0.5603, 0.7604], ["N", 0.7623, 0.3479, 0.5222], ["N", 0.8308, 0.74, 0.8534], ["Al", 0.2395, 0.7491, 0.2598], ["O", 0.5902, 0.4308, 0.8012], ["Al", 0.3433, 0.7982, 0.4372], ["O", 0.2478, 0.1793, 0.2358], ["Al", 0.2505, 0.9523, 0.309], ["Al", 0.641, 0.6808, 0.5254], ["N", 0.9283, 0.2489, 0.8902], ["Al", 0.001, 0.3707, 0.6647], ["N", 0.0801, 0.5928, 0.2437], ["Al", 0.6682, 0.4982, 0.2712], ["Al", 0.1988, 0.0409, 0.5772], ["Al", 0.7494, 0.3314, 0.6582], ["Al", 0.711, 0.9213, 0.2567], ["N", 0.5229, 0.1252, 0.8006], ["N", 0.1317, 0.7588, 0.6478], ["Al", 0.5704, 0.1158, 0.7378], ["N", 0.6149, 0.9826, 0.7253], ["O", 0.8481, 0.6065, 0.7662], ["Al", 0.8194, 0.8365, 0.6189], ["Al", 0.0963, 0.4902, 0.5632], ["O", 0.5761, 0.9068, 0.3], ["Al", 0.7475, 0.4569, 0.3836], ["N", 0.1188, 0.3996, 0.7233], ["Al", 0.8081, 0.2856, 0.8549], ["Al", 0.4928, 0.6011, 0.7358], ["Al", 0.1686, 0.1261, 0.2999], ["Al", 0.4289, 0.8529, 0.7109], ["Al", 0.2617, 0.7308, 0.6187], ["Al", 0.557, 0.5285, 0.3668], ["Al", 0.5703, 0.8253, 0.6033], ["Al", 0.1317, 0.8039, 0.7642], ["N", 0.2352, 0.9564, 0.5247], ["N", 0.3515, 0.939, 0.2501], ["N", 0.4692, 0.2711, 0.4964], ["N", 0.2164, 0.5436, 0.8333], ["N", 0.8899, 0.4515, 0.6961], ["Al", 0.3381, 0.041, 0.7966], ["Al", 0.5299, 0.4326, 0.46], ["Al", 0.5861, 0.2765, 0.5471], ["N", 0.2231, 0.212, 0.5537], ["O", 0.0947, 0.942, 0.2885], ["Al", 0.8929, 0.0873, 0.3441], ["N", 0.6791, 0.7224, 0.7548], ["Al", 0.1999, 0.9261, 0.6784], ["N", 0.0347, 0.5971, 0.5235], ["Al", 0.4187, 0.3544, 0.7719], ["N", 0.5784, 0.1156, 0.5684], ["Al", 0.1832, 0.5132, 0.2445], ["O", 0.1828, 0.1654, 0.7157], ["Al", 0.0092, 0.2616, 0.4781], ["N", 0.5689, 0.2068, 0.6785], ["Al", 0.331, 0.3626, 0.2518], ["N", 0.7388, 0.1122, 0.4826], ["Al", 0.9345, 0.5666, 0.2821], ["N", 0.7573, 0.8192, 0.4804], ["O", 0.9681, 0.7995, 0.4873], ["N", 0.2009, 0.7779, 0.3286], ["Al", 0.0962, 0.3616, 0.8547], ["Al", 0.9295, 0.9192, 0.5156], ["Al", 0.7234, 0.607, 0.8067], ["Al", 0.0598, 0.7226, 0.3771], ["N", 0.7764, 0.4042, 0.2639], ["O", 0.2092, 0.3905, 0.2228], ["N", 0.9828, 0.9806, 0.5826], ["O", 0.1721, 0.5104, 0.3639], ["Al", 0.5577, 0.9959, 0.5158], ["Al", 0.0588, 0.004, 0.4082], ["Al", 0.9797, 0.2581, 0.7628], ["N", 0.9262, 0.5306, 0.356], ["N", 0.5394, 0.6491, 0.873], ["N", 0.2347, 0.1087, 0.4343], ["N", 0.2732, 0.6051, 0.58], ["Al", 0.2164, 0.3225, 0.6932], ["O", 0.2701, 0.3105, 0.3141], ["N", 0.0623, 0.2157, 0.8121], ["O", 0.8979, 0.2557, 0.3324], ["Al", 0.9202, 0.4968, 0.7608], ["Al", 0.2711, 0.2461, 0.3787], ["Al", 0.0057, 0.8757, 0.8569], ["Al", 0.758, 0.2805, 0.3184], ["N", 0.9019, 0.3489, 0.797], ["N", 0.3254, 0.1242, 0.3351], ["Al", 0.959, 0.601, 0.6493], ["Al", 0.504, 0.649, 0.2635], ["Al", 0.6861, 0.5624, 0.6077], ["N", 0.463, 0.5233, 0.5077], ["Al", 0.3538, 0.0766, 0.4742], ["Al", 0.3691, 0.5276, 0.8518], ["N", 0.2926, 0.6206, 0.467], ["N", 0.53, 0.3719, 0.598], ["Al", 0.4462, 0.2702, 0.6578], ["H", 0.7886, 0.3733, 0.2287], ["H", 0.7043, 0.0902, 0.1962], ["H", 0.2024, 0.1476, 0.2037], ["H", 0.3379, 0.9834, 0.2187], ["H", 0.2002, 0.8372, 0.8543], ["H", 0.9208, 0.2453, 0.9287], ["H", 0.5574, 0.6213, 0.9078], ["H", 0.1965, 0.6128, 0.849]]}, "structure_after_r2scan": {"lattice_angstrom": [[11.46, 0.0, 0.0], [-5.73, 9.924, 0.0], [0.0, 0.0, 26.243]], "sites_fractional": [["Mo", 0.0762, 0.5774, 0.0583], ["Se", 0.7434, 0.2433, 0.9945], ["Se", 0.7434, 0.2435, 0.1199], ["Mo", 0.2436, 0.9104, 0.0573], ["Se", 0.9106, 0.5767, 0.9937], ["Se", 0.9091, 0.5768, 0.1214], ["Mo", 0.0762, 0.0747, 0.057], ["Se", 0.7438, 0.7436, 0.9943], ["Se", 0.7439, 0.7425, 0.121], ["Mo", 0.2441, 0.4107, 0.0582], ["Se", 0.9094, 0.0749, 0.9944], ["Se", 0.9103, 0.0757, 0.121], ["Mo", 0.4102, 0.7429, 0.0574], ["Se", 0.08, 0.4133, 0.9955], ["Se", 0.0767, 0.4104, 0.1213], ["Mo", 0.4111, 0.2439, 0.0567], ["Se", 0.0769, 0.9091, 0.9935], ["Se", 0.0768, 0.9094, 0.121], ["Mo", 0.5767, 0.5766, 0.0575], ["Se", 0.2426, 0.2428, 0.994], ["Se", 0.2434, 0.2426, 0.1194], ["Mo", 0.7425, 0.909, 0.0578], ["Se", 0.4087, 0.5754, 0.9946], ["Se", 0.4112, 0.5773, 0.1215], ["Mo", 0.5761, 0.0753, 0.0569], ["Se", 0.2429, 0.743, 0.9943], ["Se", 0.2443, 0.7443, 0.121], ["Mo", 0.7435, 0.4112, 0.057], ["Se", 0.4101, 0.0765, 0.9933], ["Se", 0.4109, 0.0778, 0.1201], ["Mo", 0.9106, 0.7429, 0.0573], ["Se", 0.5774, 0.4111, 0.9933], ["Se", 0.5767, 0.4101, 0.1207], ["Mo", 0.9112, 0.2434, 0.0576], ["Se", 0.5765, 0.9088, 0.9936], ["Se", 0.5752, 0.9086, 0.1205], ["Al", 0.8041, 0.0016, 0.4565], ["Al", 0.6108, 0.8538, 0.3565], ["O", 0.7523, 0.951, 0.6344], ["O", 0.6044, 0.17, 0.3049], ["O", 0.2035, 0.3454, 0.466], ["Al", 0.6481, 0.0965, 0.4184], ["N", 0.4776, 0.0054, 0.4532], ["N", 0.7425, 0.0081, 0.3901], ["O", 0.636, 0.7887, 0.2231], ["Al", 0.4908, 0.0688, 0.6281], ["Al", 0.1953, 0.192, 0.486], ["Al", 0.718, 0.8096, 0.8597], ["Al", 0.7857, 0.0814, 0.6773], ["O", 0.8602, 0.6795, 0.2824], ["Al", 0.2076, 0.2085, 0.8499], ["O", 0.1237, 0.3033, 0.6404], ["N", 0.9964, 0.4, 0.4412], ["Al", 0.4071, 0.6768, 0.5279], ["Al", 0.8503, 0.7495, 0.4396], ["N", 0.4282, 0.4347, 0.4074], ["N", 0.5297, 0.5085, 0.2504], ["N", 0.0647, 0.0557, 0.88], ["O", 0.3931, 0.6949, 0.7338], ["N", 0.9745, 0.8354, 0.3828], ["N", 0.7118, 0.5723, 0.4243], ["Al", 0.0805, 0.2073, 0.5842], ["N", 0.848, 0.7091, 0.6525], ["O", 0.6953, 0.3293, 0.8765], ["Al", 0.5616, 0.2888, 0.8346], ["O", 0.6988, 0.0721, 0.2277], ["Al", 0.3491, 0.5015, 0.4522], ["O", 0.8184, 0.4955, 0.6086], ["N", 0.774, 0.9767, 0.8354], ["N", 0.0088, 0.3043, 0.547], ["N", 0.5479, 0.8496, 0.5354], ["N", 0.179, 0.8971, 0.8306], ["O", 0.5938, 0.6939, 0.3368], ["N", 0.4275, 0.4138, 0.7038], ["N", 0.7161, 0.2838, 0.396], ["Al", 0.5497, 0.0256, 0.2666], ["Al", 0.0437, 0.0498, 0.7321], ["Al", 0.1317, 0.8032, 0.501], ["Al", 0.9375, 0.8567, 0.3094], ["Al", 0.8592, 0.7421, 0.7208], ["N", 0.6573, 0.7201, 0.5948], ["N", 0.8654, 0.9673, 0.2954], ["N", 0.3594, 0.2211, 0.8177], ["Al", 0.87, 0.5382, 0.5411], ["Al", 0.019, 0.4297, 0.371], ["N", 0.3319, 0.0919, 0.6367], ["N", 1.0, 0.0872, 0.4699], ["N", 0.044, 0.889, 0.7313], ["O", 0.7605, 0.6087, 0.5378], ["N", 0.6288, 0.4316, 0.3355], ["N", 0.3571, 0.6709, 0.2741], ["O", 0.2691, 0.3777, 0.8817], ["O", 0.1081, 0.644, 0.7662], ["N", 0.8413, 0.2405, 0.6393], ["O", 0.4435, 0.7934, 0.382], ["Al", 0.7431, 0.9492, 0.7666], ["Al", 0.5201, 0.2476, 0.3351], ["Al", 0.4221, 0.3705, 0.5493], ["Al", 0.9407, 0.1057, 0.8584], ["N", 0.9028, 0.0855, 0.7297], ["Al", 0.8166, 0.2409, 0.5645], ["Al", 0.1255, 0.585, 0.4626], ["N", 0.1755, 0.7578, 0.4362], ["N", 0.4557, 0.8831, 0.6407], ["N", 0.3188, 0.9311, 0.7372], ["O", 0.4094, 0.5113, 0.7905], ["Al", 0.3056, 0.6847, 0.3412], ["Al", 0.8151, 0.3141, 0.4608], ["N", 0.0865, 0.1417, 0.36], ["O", 0.055, 0.517, 0.6218], ["Al", 0.2207, 0.5743, 0.7627], ["N", 0.7801, 0.3633, 0.5219], ["N", 0.8426, 0.7537, 0.8547], ["Al", 0.2559, 0.7631, 0.2597], ["O", 0.602, 0.4474, 0.8034], ["Al", 0.3627, 0.8157, 0.4376], ["O", 0.2701, 0.196, 0.237], ["Al", 0.269, 0.9673, 0.309], ["Al", 0.6597, 0.6962, 0.5255], ["N", 0.9379, 0.2669, 0.8893], ["Al", 0.0179, 0.389, 0.666], ["N", 0.0979, 0.6059, 0.244], ["Al", 0.6873, 0.5147, 0.2717], ["Al", 0.2187, 0.0567, 0.5781], ["Al", 0.7674, 0.3498, 0.6585], ["Al", 0.7284, 0.936, 0.2545], ["N", 0.5375, 0.1394, 0.8018], ["N", 0.1496, 0.7767, 0.6452], ["Al", 0.6053, 0.1433, 0.7413], ["N", 0.6334, 0.9996, 0.7267], ["O", 0.8582, 0.6181, 0.7661], ["Al", 0.8361, 0.8529, 0.6191], ["Al", 0.1146, 0.5057, 0.5637], ["O", 0.5964, 0.9237, 0.2989], ["Al", 0.7657, 0.4726, 0.3838], ["N", 0.1318, 0.4138, 0.7252], ["Al", 0.8116, 0.2922, 0.8521], ["Al", 0.5052, 0.6156, 0.737], ["Al", 0.1886, 0.1421, 0.3008], ["Al", 0.4459, 0.8715, 0.7128], ["Al", 0.2808, 0.7473, 0.6187], ["Al", 0.5747, 0.5439, 0.3671], ["Al", 0.5882, 0.8423, 0.6038], ["Al", 0.1435, 0.8149, 0.766], ["N", 0.2542, 0.9727, 0.5252], ["N", 0.3686, 0.9527, 0.2498], ["N", 0.487, 0.2877, 0.4974], ["N", 0.2269, 0.557, 0.8363], ["N", 0.9092, 0.4732, 0.6947], ["Al", 0.3532, 0.0545, 0.7961], ["Al", 0.5489, 0.4492, 0.4609], ["Al", 0.605, 0.2938, 0.5479], ["N", 0.241, 0.2273, 0.5545], ["O", 0.1136, 0.9585, 0.2891], ["Al", 0.9117, 0.103, 0.343], ["N", 0.6932, 0.7362, 0.7547], ["Al", 0.2187, 0.9389, 0.679], ["N", 0.0526, 0.6131, 0.5235], ["Al", 0.4318, 0.3714, 0.7739], ["N", 0.5997, 0.1342, 0.5698], ["Al", 0.2011, 0.5266, 0.2469], ["O", 0.1967, 0.1797, 0.7168], ["Al", 0.0278, 0.2783, 0.4786], ["N", 0.5887, 0.2251, 0.6806], ["Al", 0.3511, 0.3788, 0.2529], ["N", 0.756, 0.128, 0.4818], ["Al", 0.9526, 0.582, 0.2822], ["N", 0.7753, 0.8356, 0.4804], ["O", 0.9862, 0.8156, 0.4879], ["N", 0.2193, 0.7933, 0.3287], ["Al", 0.1146, 0.3762, 0.8597], ["Al", 0.9475, 0.9357, 0.5161], ["Al", 0.737, 0.6233, 0.8068], ["Al", 0.0782, 0.7386, 0.3773], ["N", 0.7942, 0.4197, 0.2642], ["O", 0.2313, 0.4085, 0.2228], ["N", 0.0001, 0.9974, 0.5831], ["O", 0.1902, 0.5254, 0.3622], ["Al", 0.5768, 0.0149, 0.5163], ["Al", 0.0767, 0.0211, 0.4084], ["Al", 0.9913, 0.2695, 0.7639], ["N", 0.9451, 0.5471, 0.3564], ["N", 0.5508, 0.6689, 0.8775], ["N", 0.2527, 0.1265, 0.4347], ["N", 0.2923, 0.6214, 0.5799], ["Al", 0.2311, 0.3377, 0.6949], ["O", 0.2921, 0.3274, 0.3152], ["N", 0.0774, 0.2369, 0.8148], ["O", 0.916, 0.272, 0.332], ["Al", 0.928, 0.5065, 0.7601], ["Al", 0.2901, 0.2628, 0.3798], ["Al", 0.0183, 0.8907, 0.8577], ["Al", 0.7755, 0.2961, 0.319], ["N", 0.8851, 0.3413, 0.7898], ["N", 0.3431, 0.1381, 0.336], ["Al", 0.9782, 0.6195, 0.6482], ["Al", 0.5218, 0.6638, 0.2631], ["Al", 0.7039, 0.5789, 0.6076], ["N", 0.4821, 0.5401, 0.508], ["Al", 0.3712, 0.0929, 0.4746], ["Al", 0.383, 0.5444, 0.8546], ["N", 0.3126, 0.6379, 0.4666], ["N", 0.5479, 0.3885, 0.5992], ["Al", 0.4642, 0.2878, 0.6597], ["H", 0.8068, 0.3884, 0.2293], ["H", 0.727, 0.1208, 0.1958], ["H", 0.223, 0.1686, 0.2049], ["H", 0.3557, 0.9985, 0.2187], ["H", 0.2142, 0.8546, 0.8561], ["H", 0.9216, 0.2636, 0.9274], ["H", 0.5703, 0.6304, 0.9094], ["H", 0.2069, 0.6265, 0.8517]]}, "definitions": "The barrier for holes is the channel's valence edge less the insulator's, and that for electrons is the insulator's conduction edge less the channel's. By our own rule, the glass's valence edge passes over one filled level for every 20 anions, which in oxides usually puts it 0.2 to 0.7 eV under the highest, and with nitrogen can put it further. Its conduction edge passes over up to as many empty levels that are spread over fewer than ten atoms.", "run_times": ["r²SCAN and HSE06 on the channel in our DFT code, 2 runs (3 to 12 atoms): 10 to 58 s each on 16 vCPUs (AMD EPYC).", "melt, quench and vibrations of the glass with PET-MAD, 6 runs (135 atoms): 2,981 to 3,969 s each on 4 vCPUs (AMD EPYC).", "r²SCAN relaxation of the glass in our DFT code, 6 runs (135 atoms): 101 to 313 s each on 16 vCPUs (AMD EPYC, Intel Xeon).", "levels of the glass in our DFT code, once with HSE06 and twice with dielectric-dependent PBE0, 6 runs (135 atoms): 125 to 267 s each on 16 vCPUs (AMD EPYC).", "melt and quench of the film with PET-MAD, 16 runs (176 atoms): 951 to 3,625 s each on 4 vCPUs (AMD EPYC, Intel Xeon).", "relaxation of the sheet on the film with PET-MAD and D3, 16 runs (212 atoms): 435 to 797 s each on 4 vCPUs (AMD EPYC).", "r²SCAN+rVV10 relaxation of the stack in our DFT code, 16 runs (212 atoms): 73 to 247 s each on 16 vCPUs (AMD EPYC, Intel Xeon)."]}